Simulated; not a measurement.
{"formula": "BiO2", "space_group": "I4_1/amd", "property": "optical response and colour of a metal", "method": {"name": "r²SCAN", "program": "dft", "known_error": "In our tests on 21 metals, its reflectance near 633 nm missed the measured one by 4 percentage points in the median, but by 19 to 28 in copper, TiN and AuAl₂, and in an earlier test by 38 in VN."}, "notes": ["The spectrum is that of independent particles, without local fields or spin–orbit coupling. The free electrons' damping isn't calculated, but taken as 0.1 eV. The transitions between bands are smeared by 0.1 eV, and their lifetimes, which would smooth peaks and dips, are left out.", "A reflectance is a flat surface's at normal incidence, and the colour is that of its mirror reflection in daylight. They and ε are means over polarisations. The film is free-standing and has that mean ε, and the sunlight is AM1.5G. The sphere is far smaller than the wavelength, and a value for a range is a mean over photon energy. The dip is the lowest clear local minimum from 390 to 750 nm, and its place is only rough.", "The lowest plasmon is taken as the first energy at which ε₁ rises through zero with an ε₂ under 2, or under 5 if that zero is sharp. The strongest peak of energy loss can lie far higher."], "caution": "The crystal's structure or ground state is in some doubt; see the notes after the results.", "values": {"unscreened_plasma_energy_of_free_electrons_eV": 3.07, "least_unscreened_plasma_energy_over_polarisations_eV": 2.15, "polarisation_of_plasmon_and_onset": "across c", "lowest_plasmon_eV": 1.71, "interband_onset_eV": null, "width_of_clear_window_above_plasmon_eV": 0.67, "reflectance_percent": {"450 nm": 13, "550 nm": 9, "633 nm": 2, "650 nm": 1}, "permittivity_at_633_nm": {"ε1": 1.6, "ε2": 0.33}, "dip_in_reflectance": {"wavelength_nm": 660, "reflectance_percent": 1}, "interband_ε2": {"0.5 eV": 3.8, "0.75 eV": 3.9, "1 eV": 4.4, "1.25 eV": 6.8, "1.5 eV": 1.3, "2 eV": 0.18, "3 eV": 1.4, "5 eV": 4.1}, "colour_CIELAB": {"L*": 34, "a*": -16, "b*": -15, "C*": 22}, "sunlight_absorbed_by_an_opaque_piece_percent": 66, "daylight_through_a_10_nm_film_percent": 92, "width_of_hyperbolic_range_eV": 0.0, "absorption_of_a_small_sphere_in_water_um2_per_um3": {"400 to 700 nm": 5.8, "700 to 1350 nm": 29}, "mean_interband_ε2_from_800_to_2500_nm": 4.2}, "structure": {"origin_choice": 2, "cell": {"a": 4.241, "c": 11.665}, "sites": [["Bi", "4a", 0, 0.75, 0.125], ["O", "8e", 0, 0.25, 0.0699]], "relaxed_in": "r²SCAN", "starting_structure": "a calculated one from the Alexandria database"}, "ground_state": {"method": "r²SCAN", "program": "dft", "energy_above_hull_meV_per_atom": 124, "magnetic_order": "none"}, "notes_on_the_results": {"notes": ["The free electrons' plasma energy is 3.07 eV (3.4 across c and 2.1 along c). The plasmon is given for light polarised across c, where the crystal conducts best. With the transitions between bands, the lowest plasmon lies at 1.71 eV, where that polarisation's ε₁ rises through zero and ε₂, with the free electrons' part, is 0.70. By axis, the lowest plasmons are: 1.71 eV across c and 1.75 eV (a zero at 0.61 eV is too damped) along c.", "Up to 8 eV, the mean ε₂ of the transitions between bands has 5 peaks, of which the lowest in energy and the most prominent are 6.9 at 1.2 eV, 4.3 at 5.2 eV, 6.5 at 6.5 eV and 5.8 at 7.2 eV. For light polarised across c, the ε₂ of the transitions between bands is already over 1 at 0.3 eV, the lowest energy that is looked at, so no onset is given. But it falls under 1 higher up. Counting only energies below 5 eV, it stays there longest from 1.51 eV, and that stretch ends at 2.39 eV. It stays under 1 from the plasmon up to 2.39 eV, which is a clear window of 0.67 eV.", "Between 0.5 and 5 eV, a small sphere of it in water absorbs with its most prominent peak at 1.53 eV, where its cross-section for each volume is 66 μm² per μm³ and ε is −3.5 + 1.4i for the polarisation that absorbs most. The sphere's plasmon needs ε₁ near −3.5 and a small ε₂.", "From 0.62 eV to 1.21 eV, ε₁ is negative for one polarisation and positive for another, and that is the widest of several such stretches. But to count as hyperbolic it has to be larger in size than ε₂ in both, and no such range is 0.05 eV wide. Within that stretch it comes nearest at 0.96 eV, where ε is −8.0 + 3.7i across c and 5.6 + 8.3i along c.", "The remaining notes are on the crystal's structure and ground state.", "The crystal lies 124 meV per atom above another structure of this formula, a measured one (COD 9009765) in space group C2/c.", "By the formula's charges, its Bi has a partly filled s shell, so in the real crystal those ions may split into two valences and open a gap. In our tests BaBiO₃, SrBiO₃ and BiO₂ were metals with one Bi site, but had gaps in lower forms with two."]}, "run_times": {"this_property": ["r²SCAN single point with independent-particle optics (6 atoms, 576 k-points, 60 bands, k·p interpolation between the k-points): 31 s on 4 vCPUs (AMD EPYC)."]}}